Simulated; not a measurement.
{"formula": "C34H24F6MnN4O8", "space_group": "P-1", "property": "orbital make-up of the electronic states", "method": {"name": "r²SCAN+rVV10, with Löwdin's projections of the states", "program": "our DFT code", "known_error": "In our tests on 61 crystals, our DFT code and VASP agreed within 0.05 eV on a centre and 1 point on a share nine times in ten, but another choice of orbitals often changes a share by 10 to 60% of itself, and typically moves a centre by 0.1 eV, or by 0.3 for an early metal's d and 0.7 for a metal's p."}, "notes": ["Our DFT code projects the states on free atoms' orbitals, made orthogonal by Löwdin's method, and our own script averages over energy, so counts and shares are approximate.", "A shell's centre is the mean energy of the middle 80% of its filled states, over all its element's atoms, and its marks are the means around their 10% and 90% points. Its count includes its share of the bonds, so a formally empty shell has one too.", "Energies are from the valence-band top, and states are counted down to −12 eV. A shell may have gaps between its marks, so its centre is a mean and needn't be a level. Weight in a distant band can pull a mark far out, and the centre too.", "The shares of the highest filled and the lowest empty state are means over any states that are degenerate with them. Those within 0.3 eV can differ, since a flatter band nearby can outweigh that state.", "The rest of the states lies in shells that aren't named, such as most elements' outer s, or in no orbital, as between the atoms. Most metals' empty p shells aren't projected on, so their neighbours' counts and shares take in part of that weight.", "The remaining notes are on the crystal's structure and ground state.", "Without a U, the gap in r²SCAN+rVV10 of a compound with moments on an open d shell can be several times too narrow.", "r²SCAN+rVV10 can choose the wrong magnetic order, or give one to a crystal that really has none."], "caution": "Some of these results are doubtful; see the notes after them.", "structure": {"cell": {"a": 6.853, "b": 8.218, "c": 13.623, "alpha": 78.5, "beta": 84.56, "gamma": 80.77}, "sites": [["N", "2i", 0.0243, 0.7529, 0.1122], ["N", "2i", 0.2554, -0.0057, 0.4595], ["H", "2i", 0.0387, 0.1268, 0.7674], ["H", "2i", 0.0369, 0.6164, 0.361], ["H", "2i", 0.0907, 0.609, 0.0027], ["H", "2i", 0.1266, 0.1296, 0.2226], ["H", "2i", 0.1724, 0.3419, 0.1188], ["H", "2i", 0.215, 0.4092, 0.4481], ["H", "2i", 0.2217, 0.8723, 0.3454], ["H", "2i", 0.2894, 0.1384, 0.5624], ["H", "2i", 0.2892, 0.809, 0.5263], ["H", "2i", 0.3611, 0.1063, 0.0555], ["H", "2i", 0.3587, 0.9234, 0.0403], ["H", "2i", 0.4397, 0.4483, 0.9282], ["Mn", "1a", 0, 0, 0], ["C", "2i", 0.011, 0.7524, 0.211], ["C", "2i", 0.0539, 0.6079, 0.2822], ["C", "2i", 0.0796, 0.6055, 0.0829], ["C", "2i", 0.1122, 0.4534, 0.2518], ["C", "2i", 0.1236, 0.4552, 0.1487], ["C", "2i", 0.1607, 0.2955, 0.3239], ["C", "2i", 0.1646, 0.1399, 0.2962], ["C", "2i", 0.2073, 0.2943, 0.4219], ["C", "2i", 0.214, -0.0055, 0.3656], ["C", "2i", 0.2522, 0.1424, 0.4865], ["C", "2i", 0.325, 0.7866, 0.8916], ["C", "2i", 0.3284, 0.7322, 0.7162], ["C", "2i", 0.3409, 0.6284, 0.6454], ["C", "2i", 0.362, 0.6726, 0.8166], ["C", "2i", 0.3901, 0.4567, 0.6822], ["C", "2i", 0.4119, 0.5002, 0.8503], ["C", "2i", 0.4229, 0.3948, 0.7823], ["O", "2i", 0.1621, 0.8837, 0.887], ["O", "2i", 0.2756, 0.0193, 0.0633], ["O", "2i", 0.3061, 0.6806, 0.5492], ["O", "2i", 0.4483, 0.7717, 0.9567], ["F", "2i", 0.2845, 0.8987, 0.682], ["F", "2i", 0.3988, 0.3492, 0.6193], ["F", "2i", 0.4641, 0.2276, 0.8115]], "relaxed_in": "r²SCAN+rVV10", "starting_structure": "a measured one from the Crystallography Open Database"}, "values": {"filled_shells": {"N 2p": {"electrons_per_atom": 3.2, "centre_eV": -5.22, "lower_mark_eV": -8.7, "upper_mark_eV": -2.8}, "H 1s": {"electrons_per_atom": 0.6, "centre_eV": -7.5, "lower_mark_eV": -10.3, "upper_mark_eV": -4.8}, "Mn 3d": {"electrons_per_atom": 5.2, "centre_eV": -1.9, "lower_mark_eV": -4.8, "upper_mark_eV": -0.2}, "C 2p": {"electrons_per_atom": 2.4, "centre_eV": -6.35, "lower_mark_eV": -9.9, "upper_mark_eV": -2.6}, "O 2p": {"electrons_per_atom": 4.7, "centre_eV": -5.34, "lower_mark_eV": -9.4, "upper_mark_eV": -2.5}, "F 2p": {"electrons_per_atom": 5.0, "centre_eV": -7.39, "lower_mark_eV": -10.2, "upper_mark_eV": -4.8}}, "shares_within_0.3_eV_of_the_valence_band_top_percent": {"Mn 3d": 61, "O 2p": 18, "N 2p": 8, "C 2p": 4, "H 1s": 1, "the rest": 7}, "shares_within_0.3_eV_of_the_conduction_band_bottom_percent": {"C 2p": 69, "N 2p": 26, "Mn 3d": 1, "the rest": 3}, "shares_of_the_highest_filled_state_percent": {"Mn 3d": 62, "O 2p": 20, "N 2p": 7, "C 2p": 4, "H 1s": 1, "the rest": 6}, "shares_of_the_lowest_empty_state_percent": {"C 2p": 68, "N 2p": 26, "Mn 3d": 2, "the rest": 3}, "other_spins_edge_below_the_valence_band_top_eV": 1.39, "other_spins_edge_above_the_conduction_band_bottom_eV": 0.04, "top_and_bottom_have_opposite_spins": true}, "ground_state": {"method": "r²SCAN+rVV10", "program": "our DFT code", "energy_above_hull_meV_per_atom": 291, "magnetic_order": "ferromagnetic", "kind_of_order_is_decided_in_this_method": false}, "notes_on_the_results": {"notes": ["What a shell has below the lowest energy that is counted, as in the 2s bands of N, O and F, is left out, so its count can be short. That limit may run through a band here, so the marks and centres of H 1s and F 2p may depend on it.", "The remaining notes are on the crystal's structure and ground state.", "Its volume ends 7% smaller than in the measured structure from which it began. The calculation leaves out thermal and zero-point expansion.", "The magnetic order is undecided, since the lowest states are too close to rank with confidence."]}, "run_times": {"this_property": ["Our DFT code, r²SCAN+rVV10 single point with density of states (77 atoms, 48 k-points, 280-point k-mesh for the density of states, spin-polarised): 14 min on 16 vCPUs (Intel Xeon)."]}}